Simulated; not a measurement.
{"formula": "AmMoO5", "space_group": "P2_1/c", "property": "electric field gradients and quadrupole couplings", "method": {"name": "r²SCAN", "program": "dft", "known_error": "In our tests on 74 crystals, none a known magnet or with a U, 83 quadrupole couplings lay typically 10% from the measured ones, but small ones can be far off, and in four salts with nearly degenerate d orbitals Fe's Mössbauer splittings were mostly 1.6 to 3 times too large."}, "notes": ["The gradients are for atoms at rest. Vzz is the tensor's principal value of largest size. A coupling is the size of eQVzz/h, for the isotope's tabulated quadrupole moment Q (Stone, IAEA, INDC(NDS)-0833, 2021). A site's number counts its element's sites in the structure's order.", "Spin–orbit coupling is left out, which can move the gradients at and beside Am. In our tests it moved some heavy elements' by next to nothing, and Bi's in Bi₂Se₃ by over half.", "The gradients are those of the magnetic state, whose order, uneven filling of the orbitals or slight distortion can give a site a gradient or an asymmetry that the structure's symmetry forbids. Where it makes a site's atoms differ, the largest is given. An NQR line leaves out the hyperfine field of that order, which would split it.", "The remaining notes are on the crystal's structure and ground state.", "Rough estimates, from structures that learned potentials relaxed, put some other structures of this formula higher, and DFT didn't calculate them.", "Nearly all the compounds of Am from which the hull is built are copies of like elements' compounds, so a missing competing phase is likelier than usual.", "A partly filled 5f shell has several states in r²SCAN, and a calculation can end in one that is up to 0.1 eV per atom above the lowest, with another gap and another ranking of the magnetic orders. In our tests against measurement, r²SCAN bound trivalent americium too weakly, by about 0.8 eV for each Am atom, and tetravalent by 0.4. So it can make americium divalent where it really isn't.", "r²SCAN puts the filled 5f levels of americium too high and the empty ones too low, so the real gap may be much wider than r²SCAN's, as it was by 1.5 to 2 eV in our tests of three dioxides.", "The ground state's two gaps alone don't show whether spin–orbit coupling has inverted the bands.", "With spin–orbit coupling a gap in r²SCAN is usually too narrow, unless the bands are inverted, so it needn't be nearer the real one than the gap without.", "r²SCAN can choose the wrong magnetic order, or give one to a crystal that really has none."], "caution": "The crystal's structure or ground state is in some doubt; see the notes after the results.", "structure": {"cell": {"a": 5.235, "b": 12.481, "c": 6.576, "beta": 112.29}, "sites": [["Am", "4e", 0.1235, 0.0581, 0.3121], ["Mo", "4e", 0.4046, 0.1407, 0.8609], ["O", "4e", 0.0022, 0.5932, 0.928], ["O", "4e", 0.2106, 0.06, 0.9839], ["O", "4e", 0.2812, 0.6548, 0.417], ["O", "4e", 0.2905, 0.2267, 0.2902], ["O", "4e", 0.4889, 0.5737, 0.8396]], "relaxed_in": "r²SCAN", "starting_structure": "a guess, made by putting other elements into another crystal's structure, with its cell estimated from like compounds, by learned potentials and a fit to DFT's volumes"}, "values": {"sites": {"Am": {"Vzz_1e21_V_per_m2": null}, "Mo": {"Vzz_1e21_V_per_m2": 2.82, "asymmetry": 0.53, "isotope": "95Mo", "quadrupole_coupling_size_MHz": 1.5, "highest_NQR_line_MHz": 0.429}, "O1": {"Vzz_1e21_V_per_m2": -2.31, "asymmetry": 0.73, "Vzz_axis": "towards a neighbouring Mo", "isotope": "17O", "quadrupole_coupling_size_MHz": 1.43, "highest_NQR_line_MHz": 0.395}, "O2": {"Vzz_1e21_V_per_m2": 4.11, "asymmetry": 0.63, "Vzz_axis": "at 13° to its shortest bond (to Mo)", "isotope": "17O", "quadrupole_coupling_size_MHz": 2.54, "highest_NQR_line_MHz": 0.716}, "O3": {"Vzz_1e21_V_per_m2": -1.55, "asymmetry": 0.51, "Vzz_axis": "at 63° to its shortest bond (to Mo)", "isotope": "17O", "quadrupole_coupling_size_MHz": 0.962, "highest_NQR_line_MHz": 0.276}, "O4": {"Vzz_1e21_V_per_m2": 4.02, "asymmetry": 0.43, "Vzz_axis": "towards a neighbouring Mo", "isotope": "17O", "quadrupole_coupling_size_MHz": 2.49, "highest_NQR_line_MHz": 0.722}, "O5": {"Vzz_1e21_V_per_m2": 3.36, "asymmetry": 0.11, "Vzz_axis": "towards a neighbouring Mo", "isotope": "17O", "quadrupole_coupling_size_MHz": 2.08, "highest_NQR_line_MHz": 0.623}}}, "ground_state": {"method": "r²SCAN", "program": "dft", "energy_above_hull_meV_per_atom": 43, "magnetic_order": "ferromagnetic"}, "notes_on_the_results": {"notes": ["In 10²¹ V/m², Vzz comes out as +33.5 (asymmetry 0.24) at Am. That isn't given as a value, since the f shell may be partly filled, and this calculation can't be relied on for which of its orbitals are filled.", "By Löwdin's projections, O2's p orbital along the axis of Vzz holds 1.52 electrons, and the two across it 1.65 each on average; O4's p orbital along the axis of Vzz holds 1.49 electrons, and the two across it 1.63 each on average; O5's p orbital along the axis of Vzz holds 1.53 electrons, and the two across it 1.64 each on average. These counts move charge from anions to cations, so they compare only between sites with like neighbours, and to about 0.03 electron. In our tests an imbalance of under 0.2 electron followed the gradient poorly.", "The remaining notes are on the crystal's structure and ground state.", "The ground state's moments on americium are the spins alone, without the orbital moments that spin–orbit coupling brings. The real moments on americium, and their order, may be quite different, or they may vanish."]}, "run_times": {"this_property": ["r²SCAN single point with electric field gradients (28 atoms, 96 k-points, spin-polarised): 1.8 min on 16 vCPUs (Intel Xeon).", "r²SCAN single point (28 atoms, 96 k-points, spin-polarised): 42 s on 16 vCPUs (AMD EPYC).", "Together these used 41 vCPU-minutes."]}}